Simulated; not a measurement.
{"material": "amorphous Zn₆₄Ga₃₆ oxide", "nominal_atomic_percent": {"Ga": 16.51, "O": 54.13, "Zn": 29.36}, "how_its_cells_were_made": "The learned potential PET-MAD-S 1.6 cooled 6 melts of about 97 atoms (starting temperature 2800 to 3200 K) at 62 to 71 K/ps, with its pressure corrected to DFT's, to 45% of their starting temperature, and then to 300 K in a few ps. VASP, in r²SCAN+rVV10 without spin, then relaxed each glass's atoms and volume at 0 K. Springs kept the hot anions from pairing. So fast a quench leaves more disorder than a real glass has, and the composition may really crystallise or unmix.", "cell": "Number 4 of 6. One cell's values scatter about the glass's.", "atoms_in_the_cell": {"Ga": 16, "O": 53, "Zn": 29}, "structure": {"method": "A learned potential's quench, last relaxed in r²SCAN+rVV10 by our DFT code.", "cubic_cell_side_angstrom": 10.572, "positions_angstrom": {"Ga": [[3.1, 4.69, 5.25], [1.91, 0.8, 0.68], [7.73, 6.61, 6.88], [9.31, 1.55, 1.69], [8.8, 9.4, 7.26], [8.61, 4.28, 2.82], [3.48, 8.68, 2.42], [3.6, 10.04, 5.78], [5.73, 10.43, 8.27], [2.29, 5.05, 8.27], [9.98, 8.45, 4.95], [10.23, 9.61, 10.3], [10.1, 6.74, 9.0], [4.83, 7.45, 7.69], [0.89, 3.51, 3.02], [6.49, 4.25, 5.2]], "O": [[7.63, 2.14, 1.34], [4.1, 4.93, 0.9], [3.11, 1.22, 5.03], [8.78, 0.54, 3.16], [1.46, 1.48, 7.66], [6.22, 0.9, 4.81], [8.59, 7.74, 8.31], [10.0, 10.01, 5.82], [4.69, 3.79, 4.95], [9.96, 3.36, 1.74], [2.32, 9.19, 6.73], [0.54, 2.24, 4.26], [9.24, 2.1, 6.45], [4.42, 0.67, 7.23], [5.03, 2.14, 2.18], [6.69, 6.07, 5.05], [8.28, 8.08, 5.81], [1.94, 7.49, 2.23], [0.01, 0.63, 0.79], [9.23, 5.34, 9.73], [2.24, 4.71, 3.58], [9.08, 2.61, 9.22], [8.91, 5.24, 6.67], [6.36, 3.87, 9.97], [0.89, 6.3, 7.83], [3.49, 6.6, 8.71], [5.98, 0.78, 9.83], [3.9, 8.2, 0.66], [6.64, 3.3, 6.83], [2.01, 2.48, 1.88], [7.37, 10.54, 7.42], [1.63, 4.21, 6.31], [6.82, 8.57, 3.05], [7.26, 5.19, 1.98], [3.51, 6.33, 5.95], [0.61, 7.1, 5.15], [8.47, 9.43, 0.35], [5.58, 8.72, 8.84], [3.72, 3.83, 7.96], [9.48, 7.96, 3.23], [1.66, 9.92, 10.03], [5.08, 8.62, 6.2], [3.19, 1.74, 10.22], [6.16, 6.13, 7.71], [3.18, 10.55, 1.82], [4.01, 9.42, 4.05], [1.51, 4.3, 9.79], [0.22, 7.79, 10.34], [10.11, 5.04, 3.65], [4.55, 6.98, 3.03], [10.05, 10.1, 8.49], [7.61, 3.32, 4.05], [6.42, 6.9, 0.12]], "Zn": [[10.29, 3.82, 10.25], [4.51, 6.56, 10.37], [7.84, 7.14, 3.97], [5.69, 3.79, 1.3], [4.72, 0.89, 0.66], [1.53, 2.2, 5.88], [2.09, 8.06, 0.1], [1.95, 7.36, 6.54], [3.15, 5.85, 2.32], [10.12, 1.45, 8.08], [8.57, 3.64, 7.61], [0.5, 6.69, 3.14], [8.43, 9.38, 2.25], [7.53, 5.35, 10.49], [1.53, 10.14, 8.12], [6.13, 7.02, 1.98], [2.85, 3.54, 0.39], [9.68, 1.11, 4.79], [5.54, 4.3, 8.26], [7.44, 1.49, 6.22], [5.97, 9.61, 4.42], [6.77, 1.72, 3.09], [4.89, 7.15, 4.87], [7.23, 8.43, 9.86], [4.78, 2.01, 5.74], [7.33, 2.12, 9.98], [3.23, 1.99, 8.32], [0.03, 5.24, 5.75], [3.34, 1.52, 3.12]]}}, "density": {"method": "The volume that VASP's r²SCAN+rVV10 gave after the learned potential's quench.", "known_error": "It was 4% from the measured density (root mean square) in 45 oxide glasses and dense films.", "g_per_cm3": 5.42}, "thermal_conductivity": {"method": "Calculated by the harmonic theory of Allen and Feldman, in r²SCAN+rVV10 without spin, by our plane-wave PAW DFT code. That relaxed the cell's atoms again at its volume, to 0.003 eV/Å, and found its force constants by perturbation theory, at 500 eV and Γ. They were interpolated to 4×4×4 wavevectors, with the long-ranged forces of the Born charges. A mode's diffusivity sums its couplings to the others by the heat flux, and we gave that sum's delta function a Gaussian's standard deviation of 0.99 meV, which is four spacings of the lower half of the modes. The modes have Bose–Einstein statistics, and the structure is frozen at every temperature. Anharmonicity, the long free paths of sound waves, any electrons' heat and a film's interfaces are left out.", "known_error": "It usually reads low, and it failed its check on films. For about 55 bulk oxide glasses at room temperature, it gave a median 0.8 of the measured value, and 0.65 to 1.1 for eight in ten. About a quarter of those were measured as diffusivities, which we multiplied by our own heat capacities. For 19 oxide and nitride films the median was 0.8 too, but that range was 0.5 to 1.6, and it predicted the changes between one laboratory's films no better than assuming none. In–Zn and In–Ga–Zn oxides read 0.45 to 0.75, and no oxide of Hf or Zr could be checked. Other temperatures are nearly unchecked, and the cold values can be much lower still, as Si₃N₄'s was at 100 K.", "at_300_k_w_per_m_k": 0.828, "along_x_y_and_z_at_300_k_w_per_m_k": [0.867, 0.808, 0.809], "by_temperature_w_per_m_k": {"100 K": 0.495, "150 K": 0.634, "200 K": 0.725, "250 K": 0.786, "300 K": 0.828, "400 K": 0.879, "500 K": 0.906, "600 K": 0.923}}, "dielectric_response": {"method": "Perturbation theory in r²SCAN+rVV10 by our DFT code, on a shifted 2×2×2 mesh, with the ions' part from the harmonic modes at Γ. One soft mode can dominate that part in a cell.", "known_error": "These weren't themselves checked against measurements. In 356 oxide cells both constants were a median 2% above those of a method in VASP, whose static constant erred by about 25% against measured oxides. That one was 1.6 to 1.8 times too high for five of nine films with much La or Zr, and only 0.4 to 0.6 of the four highest measured constants, those of Nb₂O₅, SrTa₂O₆, LaLuO₃ and a bismuth borate.", "electronic_dielectric_constant": 3.93, "static_dielectric_constant": 13.1, "mean_born_charges_e": {"Ga": 2.9, "O": -2.02, "Zn": 2.08}}, "run_times": ["r²SCAN+rVV10 relaxation, perturbation theory with a field and Allen–Feldman sums in our DFT code (98 atoms): 645 s on 16 vCPUs (AMD EPYC)."]}